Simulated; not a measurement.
{"formula": "KGeO(PO4)", "space_group": "Pna2_1", "property": "relaxed structure and formation energy", "method": {"name": "r²SCAN", "program": "dft", "known_error": "On oxides and halides in our tests, it missed measured formation enthalpies by 0.07 eV per atom and volumes by 1% on average. Its competing phases and elements may have used any of our builds. Put on one zero, their energies agreed within 0.13 meV per atom in nine of ten, but about one magnetic run in fifty ended in another state."}, "notes": ["A learned potential took the relaxation's first steps, and DFT finished it. No distortion of lower symmetry was looked for, except any that an order of spins or orbitals brings, so the crystal may be unstable against one.", "The hull is built from a list of measured and predicted phases of these elements, in the same method. Most of those were relaxed by a learned potential and then loosely by DFT, which in a few left the potential's cell as it was.", "A label such as K1 counts that element's sites, in the structure's order.", "Our list of phases has no other structure of this formula, so none was compared.", "The gap in r²SCAN is typically 20 to 30% too narrow, by our tests."], "values": {"formation_energy_eV_per_atom": -2.237, "energy_above_hull_meV_per_atom": 0, "cohesive_energy_eV_per_atom": 5.03, "band_gap_eV": 4.42, "gap_is_direct": true, "least_direct_gap_eV": 4.42, "density_g_per_cm3": 3.69, "volume_Å3_per_atom": 12.52, "magnetic_order": "none", "dimensions_of_bonding": 3, "is_polar": true, "nearest_neighbours_Å": {"P–O": 1.53, "Ge–O": 1.8, "K–O": 2.63}, "neighbours": {"K1 and K2": "9 O at 2.63 to 3.31 Å [more O from 3.66 Å]", "Ge1 and Ge2": "6 O at 1.80 to 2.02 Å [GeO₆ octahedron, uneven bonds, angles 81 to 99°]", "P1 and P2": "4 O at 1.53 to 1.55 Å", "O1, O4, O6 and O10": "1 P at 1.54 Å, 1 Ge at 1.88 to 2.02 Å (P–O–Ge 130 to 132°) and 2 K at 2.66 to 3.05 Å", "O2 and O9": "1 P at 1.54 to 1.55 Å, 1 Ge at 1.89 to 1.91 Å (P–O–Ge 129 to 133°) and 2 K (1 at 2.66 and 1 at 3.00 to 3.07 Å)", "O3": "1 P at 1.54 Å, 1 Ge at 1.95 Å (P–O–Ge 130°) and 1 K at 2.89 Å", "O5": "1 P at 1.53 Å, 1 Ge at 1.94 Å (P–O–Ge 132°) and 1 K at 3.31 Å", "O7": "2 Ge at 1.81 and 1.82 Å (134° apart) and 2 K at 2.63 and 2.96 Å", "O8": "2 Ge at 1.80 and 1.83 Å (134° apart) and 2 K at 2.63 and 2.92 Å"}, "shortest_distances_of_other_pairs_Å": {"K–P": 3.26, "Ge–Ge": 3.33, "K–Ge": 3.48, "K–K": 3.63}, "lowest_mixture_of_other_formulas": [{"formula": "KPO3", "space_group": "P2_1/c", "share_of_atoms": 0.625, "formation_energy_eV_per_atom": -2.45, "structure_is_from": "the Materials Project"}, {"formula": "GeO2", "space_group": "P4_2/mnm", "share_of_atoms": 0.375, "formation_energy_eV_per_atom": -1.818, "structure_is_from": "the Materials Project"}], "energy_above_that_mixture_meV_per_atom": -24}, "measured": ["Measured at an unlisted temperature: a = 12.601 Å, b = 6.305 Å and c = 10.003 Å (Kristallografiya 38, 147, 1993; COD 1536128). The relaxed volume is 0.8% larger. In the measured cell, the relaxed fractional coordinates put every atom within 0.09 Å of its measured place.", "Measured: volume 12.42 Å³/atom (diffraction)."], "structure": {"cell": {"a": 12.619, "b": 6.305, "c": 10.069}, "sites": [["K", "4a", 0.1087, 0.1889, 0], ["K", "4a", 0.1192, 0.779, 0.253], ["Ge", "4a", 0.1294, 0.498, 0.5641], ["Ge", "4a", 0.2489, 0.754, 0.8131], ["P", "4a", 0.0024, 0.6668, 0.8144], ["P", "4a", 0.1799, 0.0037, 0.5623], ["O", "4a", 0.0141, 0.4831, 0.4336], ["O", "4a", 0.0172, 0.5262, 0.6899], ["O", "4a", 0.0986, 0.812, 0.837], ["O", "4a", 0.0957, 0.1933, 0.2912], ["O", "4a", 0.1098, 0.1961, 0.5934], ["O", "4a", 0.109, 0.8115, 0.5323], ["O", "4a", 0.2235, 0.4668, 0.4302], ["O", "4a", 0.2298, 0.5465, 0.6881], ["O", "4a", 0.243, 0.46, 0.1773], ["O", "4a", 0.2456, 0.5413, 0.9432]], "relaxed_in": "r²SCAN", "before_relaxation": {"source": "a measured one from the Crystallography Open Database", "space_group": "Pna2_1", "cell": {"a": 12.601, "b": 6.305, "c": 10.003}, "sites": [["K", "4a", 0.109, 0.192, 0], ["K", "4a", 0.1176, 0.7809, 0.2524], ["Ge", "4a", 0.1292, 0.4981, 0.5729], ["Ge", "4a", 0.2488, 0.7536, 0.8219], ["P", "4a", 0.002, 0.6684, 0.8224], ["P", "4a", 0.179, 0.0035, 0.5706], ["O", "4a", 0.015, 0.4814, 0.4417], ["O", "4a", 0.017, 0.5264, 0.6974], ["O", "4a", 0.0935, 0.8121, 0.8457], ["O", "4a", 0.0959, 0.1929, 0.2983], ["O", "4a", 0.1093, 0.1962, 0.603], ["O", "4a", 0.1088, 0.8115, 0.5394], ["O", "4a", 0.2234, 0.4652, 0.4389], ["O", "4a", 0.2287, 0.5474, 0.6965], ["O", "4a", 0.2438, 0.4599, 0.1859], ["O", "4a", 0.2463, 0.5429, 0.9515]]}}, "notes_on_the_results": {"notes": ["Through its 6 O, each Ge shares corners with 2 Ge (Ge–O–Ge 134°) and 4 P. Through its 4 O, each P shares corners with 4 Ge. That count leaves out K.", "The formation energy is relative to bcc K, diamond Ge, black P (measured enthalpies usually start from red P or else from white P, which lies higher) and O₂ molecules.", "The relaxed crystal is itself among the listed phases, one from the Materials Project, and the Materials Project or the COD lists a sample in its space group.", "No moments survive from a start with parallel spins.", "The band gap is direct, at Γ."]}, "run_times": {"relaxation_and_ground_state": ["The learned potential PET-MAD, first guess at the structure, which DFT may not use (64 atoms): 21 s on 4 vCPUs (AMD EPYC).", "r²SCAN single point, 2 runs (64 atoms): 28 s (48 k-points) and 33 s (12 k-points, spin-polarised) on 16 vCPUs (AMD EPYC).", "r²SCAN relaxation (64 atoms, 12 k-points, 5 steps): 23 s on 16 vCPUs (AMD EPYC).", "r²SCAN single point with band energies, 2 runs (64 atoms, 12 k-points): 13 s (bands at 4 k-points) and 41 s (bands at 40 k-points) on 16 vCPUs (AMD EPYC).", "Together these used 38 vCPU-minutes."]}}